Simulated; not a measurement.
{"formula": "La5Bi3Br", "space_group": "P6_3/mcm", "property": "magnetic ground state among collinear orders", "method": {"name": "r²SCAN+rVV10", "program": "dft", "known_error": "On metals with no moment on V to Ni or in an f shell in our tests, it told rightly whether a magnet has a net moment or is an antiferromagnet in 4 of 7, gave moments to 7 of 18 that have no magnetic order, and made weak magnets' moments several times too large. Its competing phases and elements may have used one too. Put on one zero, their energies agreed within 0.13 meV per atom in nine of ten, but about one magnetic run in fifty ended in another state."}, "notes": ["The moments are spins alone, and a site's is that within a sphere whose radius is about 0.4 of its atom's shortest bond.", "A label such as La1 counts that element's sites, in the structure's order.", "The values with spin–orbit coupling rest on a further run, with no atom moved and the spins started along c. All the others leave it out."], "caution": "Some of these results are doubtful; see the notes after them.", "structure": {"cell": {"a": 9.781, "c": 6.806}, "sites": [["La", "4d", "1/3", "2/3", 0], ["La", "6g", 0.2736, 0, 0.25], ["Bi", "6g", 0.6179, 0, 0.25], ["Br", "2b", 0, 0, 0]], "relaxed_in": "r²SCAN+rVV10", "starting_structure": "a measured one from the Crystallography Open Database"}, "values": {"magnetic_order": "antiferromagnetic", "kind_of_order_is_decided_in_this_method": false, "net_moment_μB_per_formula_unit": 0.0, "site_moments_μB": {"La1": [0.26, -0.26]}, "with_spin_orbit": {"sizes_of_spin_moments_μB": {"La": {"from": 0.0, "to": 0.21}}}, "without_it_on_the_same_k_points": {"sizes_of_spin_moments_μB": {"La": {"from": 0.0, "to": 0.21}}}, "list_of_orders": [{"order": "the ground state's order (spins opposed in all of the La1–La1 pairs at 5.65 Å)", "energy_meV_per_magnetic_atom": -1.9}, {"order": "spins opposed in 2/3 of the La1–La1 pairs at 5.65 Å", "energy_meV_per_magnetic_atom": -1.7}, {"order": "parallel spins (0.1 μB on La)", "energy_meV_per_magnetic_atom": 0}, {"order": "spins opposed in 1/3 of the La1–La1 pairs at 5.65 Å", "energy_meV_per_magnetic_atom": 0.0}]}, "ground_state": {"method": "r²SCAN+rVV10", "program": "dft", "energy_above_hull_meV_per_atom": 0}, "notes_on_the_results": {"notes": ["By their coarse meshes of k-points, the list's energies can be several meV off.", "The magnetic order is undecided, since the lowest states are too close to rank with confidence. The values are for one of them. Spins are parallel out to 3.40 Å, and opposed in all of the La1–La1 pairs at 5.65 Å and in all at 6.59 Å. The spins form alternating (100) layers, 2.8 to 5.6 Å apart. Only some starts reach its moments, and DFT often gives such a metal moments that the real one lacks, so this one's may not be real.", "This is the lowest state found from 14 collinear starts. The list's distances and energies, per magnetic atom, are from rougher runs with fewer k-points, on the structure relaxed from parallel spins. With the full k-points, and relaxed only where that promised a gain, this state lies 2.4 meV per magnetic atom below the state without moments. Relaxing this order promised next to no gain, so its structure is the one to which the parallel start relaxed. The list leaves out the state without moments, which lies at +11.6. The atoms that count as magnetic here are 2/5 of the La."]}}